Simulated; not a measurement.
{"formula": "Ba3MgTa2O9", "space_group": "P-3m1", "property": "each d shell's own U and V, and the gap and moments with them", "method": {"name": "linear response for U and V in r²SCAN, starting from the crystal as relaxed in r²SCAN", "program": "dft", "settings": {"element": "Ta"}, "run_in": "r²SCAN+U+V", "as_run": ["The DFT code calculated U and V by linear response in r²SCAN, without spin and with no atom moved, and repeated that until they were self-consistent."], "by_quantity": ["band gap: r²SCAN with its own U and V"], "in_general": "U, the repulsion within a d shell, and V, that with the ligands' p shells, come from their occupations' response to shifted levels, self-consistently in r²SCAN, on the ground state's structure and magnetic order. A U belongs to its functional and orbitals, here the 2+ ions'. Gaps missed measured ones by 0.4 eV on average in chlorides, bromides and chalcogenides, and 1 in oxides. MnF₂'s is over 3 eV too narrow. The DFT code calculates the states, their responses and each U and V. Our own scripts take means, gaps and orbitals' shares from its outputs, and the middle of any V that it gives only as a range.", "caveats": ["U and V are calculated, but the orbitals on which they act were chosen here partly for giving gaps nearer to some measured ones, perhaps including this crystal's."]}, "notes": ["The DFT code calculated U and V by linear response in r²SCAN, without spin and with no atom moved, and repeated that until they were self-consistent."], "values": {"mean_U_by_linear_response_in_r²SCAN_in_eV": 3.51, "mean_V_to_the_ligands_by_linear_response_in_r²SCAN_in_eV": 1.24, "band_gap_by_r²SCAN+U+V_in_eV": 4.75, "band_gap_by_r²SCAN+U_with_its_own_U_and_no_V_in_eV": 4.27, "largest_moment_of_an_atom_by_r²SCAN+U+V_in_μB": 0}, "structure": {"cell": {"a": 5.781, "c": 7.102}, "sites": [["Ba", "1a", 0, 0, 0], ["Ba", "2d", "1/3", "2/3", 0.3363], ["Mg", "1b", 0, 0, 0.5], ["Ta", "2d", "1/3", "2/3", 0.823], ["O", "3e", 0.5, 0, 0], ["O", "6i", 0.1719, 0.8281, 0.6752]], "relaxed_in": "r²SCAN", "starting_structure": "a measured one from the Crystallography Open Database"}, "notes_on_the_results": {"notes": ["U: Ta 3.51 eV. V: Ta–O 1.36 eV at 1.93 Å and 1.12 eV at 2.09 Å.", "Raising the d levels of one Ta atom drives electrons out of its shell at 0.324 per eV with the potential held, and at 0.163 once the other electrons have responded. U is roughly the difference of those two rates' reciprocals.", "Occupations of the natural d orbitals, out of 1: Ta, 2.72 electrons, 0.32 × 2, 0.24 × 3 of each spin.", "Band gap: U and V give 4.75 eV, the same U alone gives 4.27 eV, and plain r²SCAN gives 3.88 eV.", "Within 0.3 eV of the k-mesh's band edges, the valence band is 98% O p, and the conduction band 73% Ta d and 13% O p. Here d is counted on the 2+ ions' orbitals."]}, "run_times": {"this_calculation": ["r²SCAN+U+V self-consistent Hubbard parameters by DFPT with ground states and bands (15 atoms, 2×2×2 k-mesh, 9-point q-mesh): 1.7 min on 16 vCPUs (AMD EPYC)."]}}